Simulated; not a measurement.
{"formula": "CsTlNbBr6", "space_group": "C2/c", "property": "relaxed structure and formation energy", "method": {"name": "r²SCAN+rVV10", "program": "our DFT code"}, "notes": ["A learned potential took the relaxation's first steps, and DFT finished it. No distortion of lower symmetry was looked for, except any that an order of spins or orbitals brings, so the crystal may be unstable against one.", "The values with spin–orbit coupling rest on a further run, with no atom moved and the spins started along c. All the others leave it out. In our tests on six compounds, our DFT code and VASP differed by 0.01 eV per atom on average in the coupling's effect on the formation energy.", "The hull is built from a list of measured and predicted phases of these elements, in the same method. Most of those were relaxed by a learned potential and then loosely by DFT, which in a few left the potential's cell as it was.", "In our tests the cohesive energies of 22 transition metals missed by 0.4 eV per atom on average, and a compound carries its elements' errors in proportion.", "Without spin–orbit coupling, which lowers free atoms of Tl, Pb, Bi and Po, the cohesive energy is too high.", "A label such as Br1 counts that element's sites, in the structure's order.", "Our list of phases has no other structure of this formula, so none was compared.", "Without a U, the gap in r²SCAN+rVV10 of a compound with moments on an open d shell can be several times too narrow.", "r²SCAN+rVV10 can choose the wrong magnetic order, or give one to a crystal that really has none."], "caution": "Some of these results are doubtful; see the notes after them.", "structure": {"cell": {"a": 8.681, "b": 11.274, "c": 13.771, "beta": 95.61}, "sites": [["Cs", "4a", 0, 0, 0], ["Tl", "4e", 0, 0.2581, 0.25], ["Nb", "4e", 0, 0.6532, 0.25], ["Br", "8f", 0.1561, 0.4882, 0.3448], ["Br", "8f", 0.1783, 0.192, 0.8459], ["Br", "8f", 0.1792, 0.3385, 0.6127]], "relaxed_in": "r²SCAN+rVV10", "before_relaxation": {"source": "a calculated one from the Alexandria database", "space_group": "P-31c", "cell": {"a": 7.99, "c": 14.392}, "sites": [["Cs", "2b", 0, 0, 0], ["Tl", "2c", "1/3", "2/3", 0.25], ["Nb", "2d", "2/3", "1/3", 0.25], ["Br", "12i", 0.0642, 0.4048, 0.6452]]}}, "values": {"formation_energy_eV_per_atom": -1.217, "energy_above_hull_meV_per_atom": 98, "cohesive_energy_eV_per_atom": 3.31, "band_gap_eV": 0.39, "gap_is_direct": false, "least_direct_gap_eV": 0.49, "density_g_per_cm3": 4.5, "volume_Å3_per_atom": 37.26, "magnetic_order": "ferromagnetic", "kind_of_order_is_decided_in_this_method": false, "net_moment_μB_per_formula_unit": 1.0, "formation_energy_with_spin_orbit_eV_per_atom": -1.197, "band_gap_with_spin_orbit_eV": 0.38, "dimensions_of_bonding": 3, "is_polar": false, "nearest_neighbours_Å": {"Nb–Br": 2.57, "Tl–Br": 3.15, "Cs–Br": 3.5}, "neighbours": {"Cs": "8 Br (4 at 3.50, 2 at 3.78 and 2 at 4.35 Å) [2 more Br at 4.82 Å]", "Tl": "6 Br (2 at 3.15, 2 at 3.25 and 2 at 3.39 Å)", "Nb": "6 Br (2 at 2.57, 2 at 2.58 and 2 at 2.61 Å) [NbBr₆ octahedron, angles 88 to 96°]", "Br1": "1 Nb at 2.58 Å, 1 Tl at 3.15 Å and 1 Cs at 3.50 Å", "Br2": "1 Nb at 2.61 Å, 1 Tl at 3.25 Å and 1 Cs at 3.50 Å", "Br3": "1 Nb at 2.57 Å, 1 Tl at 3.39 Å and 2 Cs at 3.78 and 4.35 Å"}, "lowest_mixture_of_other_formulas": [{"formula": "Cs2NbBr6", "space_group": "Fm-3m", "share_of_atoms": 0.5, "formation_energy_eV_per_atom": -1.593, "structure_is_from": "Alexandria"}, {"formula": "Tl2NbBr6", "space_group": "P2_1/c", "share_of_atoms": 0.5, "formation_energy_eV_per_atom": -1.038, "structure_is_from": "Alexandria"}], "energy_above_that_mixture_meV_per_atom": 98}, "notes_on_the_results": {"notes": ["The crystal's relaxation began in space group P-31c with 18 atoms in the primitive cell, and didn't keep that symmetry.", "Through its 6 Br, Tl shares edges with 3 Nb. Through its 6 Br, Nb shares edges with 3 Tl. That count leaves out Cs.", "The formation energy is relative to bcc Cs, hcp Tl, bcc Nb and solid Br₂.", "The magnetic order is undecided, since the lowest states are too close to rank with confidence.", "The band gap is indirect, from the zone-boundary point k = (0, 1, 0) to a point near k = (0.43, 0, −0.26). Both edges of the gap belong to the majority spin. The least direct gap within one spin lies at Γ. Here k is in the reciprocal axes of the conventional cell.", "Spin–orbit coupling changes the gap by at most a third, and on average narrows the direct gaps by under a third of the least one, so the bands are taken not to be inverted by it."], "on_the_method": {"known_error": "On compounds with a large volume per atom in our tests, it missed measured formation enthalpies by 0.06 eV per atom and volumes by 1.7% on average. Its competing phases and elements may have used any of our builds. Put on one zero, their energies agreed within 0.13 meV per atom in nine of ten, but about one magnetic run in fifty ended in another state."}}, "run_times": {"relaxation_and_ground_state": ["The learned potential PET-MAD, first guess at the structure, which DFT may not use (18 atoms): 14 s on 4 vCPUs (AMD EPYC).", "Our DFT code, r²SCAN+rVV10 single point (18 atoms, 18 k-points, spin-polarised): 2.5 min on 4 vCPUs (Intel Xeon).", "Our DFT code, r²SCAN+rVV10 single point, 3 runs (spin-polarised, light settings): from 15 s to 56 s (both of those: 18 atoms, 32 k-points) on 16 vCPUs, summing to 86 s.", "Our DFT code, r²SCAN+rVV10 relaxation (18 atoms, 75 k-points, spin-polarised, 11 steps): 4.4 min on 16 vCPUs (AMD EPYC).", "Our DFT code, r²SCAN+rVV10 relaxation, 10 runs (spin-polarised): from 24 s (18 atoms, 75 k-points, 2 steps) to 3.2 min (36 atoms, 16 k-points, 13 steps) on 16 vCPUs, summing to 14 min.", "Our DFT code, r²SCAN+rVV10 single point, 18 runs (spin-polarised): from 8 s (18 atoms, 48 k-points, light settings) to 1.7 min (36 atoms, 32 k-points, light settings) on 16 vCPUs, summing to 10 min.", "Our DFT code, r²SCAN+rVV10 single point, 3 runs (18 atoms, 18 k-points, light settings): from 14 s to 39 s (spin-polarised) on 4 vCPUs (Intel Xeon), summing to 80 s.", "Our DFT code, r²SCAN+rVV10 single point with band energies, 3 runs (18 atoms, spin-polarised): from 14 s (18 k-points, bands at 15 k-points) to 67 s (72 k-points, bands at 77 k-points) on 16 vCPUs, summing to 2.1 min.", "Our DFT code, r²SCAN+rVV10+SOC single point with band energies, 2 runs (18 atoms, 18 k-points): 59 s (with a search for the band edges over many further k-points) and 71 s (bands at 15 k-points) on 16 vCPUs (Intel Xeon).", "Together these used 9.4 vCPU-hours."]}}